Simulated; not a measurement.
{"material": "amorphous Ta₅₂Ba₁₉Ga₁₇Ge₁₂ oxide", "nominal_atomic_percent": {"Ba": 6.37, "Ga": 5.7, "Ge": 4.02, "O": 66.5, "Ta": 17.42}, "how_its_cells_were_made": "The learned potential PET-MAD-S 1.6 cooled 6 melts of about 102 atoms (starting temperature 3900 to 4500 K) at 87 to 99 K/ps, with its pressure corrected to DFT's, to 45% of their starting temperature, and then to 300 K in a few ps. VASP, in r²SCAN+rVV10 without spin, then relaxed each glass's atoms and volume at 0 K. Springs kept the hot anions from pairing. So fast a quench leaves more disorder than a real glass has, and the composition may really crystallise or unmix.", "cell": "Number 3 of 6. One cell's values scatter about the glass's.", "atoms_in_the_cell": {"Ba": 6, "Ga": 6, "Ge": 4, "O": 68, "Ta": 18}, "structure": {"method": "A learned potential's quench, last relaxed in r²SCAN+rVV10 by our DFT code.", "cubic_cell_side_angstrom": 11.537, "positions_angstrom": {"Ba": [[7.52, 1.62, 1.1], [7.93, 0.48, 5.57], [5.14, 6.62, 8.8], [7.56, 8.22, 3.06], [0.5, 7.0, 8.95], [8.98, 6.42, 6.38]], "Ga": [[6.02, 4.92, 4.64], [6.38, 3.73, 7.56], [11.21, 0.2, 5.96], [10.41, 8.05, 1.08], [11.22, 3.57, 6.69], [4.15, 7.56, 4.02]], "Ge": [[10.13, 5.12, 0.85], [1.86, 0.3, 1.7], [1.12, 4.77, 2.54], [1.19, 2.08, 4.11]], "O": [[9.61, 5.03, 10.73], [4.06, 3.96, 5.92], [0.16, 7.25, 6.42], [0.6, 7.8, 1.6], [9.53, 6.54, 1.67], [0.03, 3.17, 10.28], [1.72, 2.84, 8.23], [3.38, 7.71, 2.35], [5.78, 4.81, 10.5], [3.34, 1.31, 6.6], [3.16, 10.65, 2.1], [2.71, 7.24, 5.06], [6.91, 9.4, 9.4], [5.58, 9.54, 1.59], [2.83, 4.52, 2.45], [1.91, 0.42, 11.38], [5.2, 0.33, 4.79], [1.29, 4.31, 6.13], [9.56, 10.48, 9.76], [2.3, 9.09, 11.36], [6.15, 2.26, 6.47], [5.29, 3.3, 3.82], [2.94, 3.14, 10.61], [10.4, 8.11, 10.82], [9.21, 2.0, 10.16], [2.93, 2.27, 4.16], [5.58, 6.48, 3.87], [10.01, 4.1, 5.37], [0.17, 0.63, 9.38], [2.71, 5.75, 8.18], [0.65, 10.45, 1.58], [1.12, 10.9, 6.56], [6.58, 5.11, 6.39], [10.64, 4.84, 8.06], [0.28, 3.33, 3.24], [10.64, 8.38, 4.21], [2.39, 2.01, 1.68], [7.06, 11.14, 2.95], [5.34, 7.9, 6.68], [0.95, 0.54, 3.3], [9.06, 7.68, 8.53], [10.3, 11.18, 4.45], [0.36, 5.03, 0.99], [7.29, 9.58, 5.6], [2.54, 9.64, 8.66], [4.93, 7.89, 10.91], [9.46, 3.78, 1.74], [7.82, 0.55, 8.4], [5.33, 10.85, 7.74], [10.23, 2.39, 7.85], [5.82, 1.71, 9.96], [4.65, 3.72, 8.41], [2.84, 0.58, 9.06], [7.76, 8.32, 0.05], [7.02, 11.16, 11.12], [4.68, 10.59, 10.51], [1.37, 9.2, 3.73], [5.06, 9.25, 4.15], [8.44, 2.2, 3.71], [3.56, 10.03, 6.01], [5.04, 3.2, 0.85], [4.85, 1.11, 2.28], [9.77, 9.52, 2.02], [7.91, 3.97, 8.57], [7.83, 4.99, 3.91], [9.95, 11.39, 7.16], [0.27, 1.91, 5.61], [0.51, 5.93, 3.71]], "Ta": [[6.38, 11.48, 9.33], [2.78, 11.08, 7.27], [9.63, 3.72, 9.3], [5.51, 9.58, 6.16], [2.75, 4.17, 7.29], [5.26, 10.94, 2.98], [2.12, 8.87, 1.73], [9.22, 3.8, 3.69], [6.06, 9.21, 11.34], [4.84, 3.31, 10.37], [4.59, 2.07, 5.43], [3.96, 2.91, 2.32], [0.87, 7.46, 4.76], [9.89, 0.63, 8.91], [1.44, 2.08, 9.93], [8.8, 8.77, 9.94], [2.85, 10.56, 10.28], [11.12, 9.99, 3.27]]}}, "density": {"method": "The volume that VASP's r²SCAN+rVV10 gave after the learned potential's quench.", "known_error": "It was 4% from the measured density (root mean square) in 45 oxide glasses and dense films.", "g_per_cm3": 6.36}, "thermal_conductivity": {"method": "Calculated by the harmonic theory of Allen and Feldman, in r²SCAN+rVV10 without spin, by our plane-wave PAW DFT code. That relaxed the cell's atoms again at its volume, to 0.003 eV/Å, and found its force constants by perturbation theory, at 500 eV and Γ. They were interpolated to 4×4×4 wavevectors, with the long-ranged forces of the Born charges. A mode's diffusivity sums its couplings to the others by the heat flux, and we gave that sum's delta function a Gaussian's standard deviation of 0.99 meV, which is four spacings of the lower half of the modes. The modes have Bose–Einstein statistics, and the structure is frozen at every temperature. Anharmonicity, the long free paths of sound waves, any electrons' heat and a film's interfaces are left out.", "known_error": "It usually reads low, and it failed its check on films. For about 55 bulk oxide glasses at room temperature, it gave a median 0.8 of the measured value, and 0.65 to 1.1 for eight in ten. About a quarter of those were measured as diffusivities, which we multiplied by our own heat capacities. For 19 oxide and nitride films the median was 0.8 too, but that range was 0.5 to 1.6, and it predicted the changes between one laboratory's films no better than assuming none. In–Zn and In–Ga–Zn oxides read 0.45 to 0.75, and no oxide of Hf or Zr could be checked. Other temperatures are nearly unchecked, and the cold values can be much lower still, as Si₃N₄'s was at 100 K.", "cautions": ["Some of these results are doubtful; see the notes after them."], "at_300_k_w_per_m_k": 0.501, "along_x_y_and_z_at_300_k_w_per_m_k": [0.514, 0.436, 0.552], "by_temperature_w_per_m_k": {"100 K": 0.293, "150 K": 0.372, "200 K": 0.428, "250 K": 0.469, "300 K": 0.501, "400 K": 0.543, "500 K": 0.567, "600 K": 0.583}, "notes_on_the_results": {"cautions": ["In this cell, some interpolated modes away from Γ are imaginary, and are left out."]}}, "dielectric_response": {"method": "Perturbation theory in r²SCAN+rVV10 by our DFT code, on a shifted 2×2×2 mesh, with the ions' part from the harmonic modes at Γ. One soft mode can dominate that part in a cell.", "known_error": "These weren't themselves checked against measurements. In 356 oxide cells both constants were a median 2% above those of a method in VASP, whose static constant erred by about 25% against measured oxides. That one was 1.6 to 1.8 times too high for five of nine films with much La or Zr, and only 0.4 to 0.6 of the four highest measured constants, those of Nb₂O₅, SrTa₂O₆, LaLuO₃ and a bismuth borate.", "electronic_dielectric_constant": 3.55, "static_dielectric_constant": 15.7, "mean_born_charges_e": {"Ba": 2.9, "Ga": 3.16, "Ge": 3.6, "O": -2.15, "Ta": 5.28}}, "run_times": ["r²SCAN+rVV10 relaxation, perturbation theory with a field and Allen–Feldman sums in our DFT code (102 atoms): 658 s on 16 vCPUs (AMD EPYC)."]}